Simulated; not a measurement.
{"material": "amorphous Si₄₄H₃₅N₂₁ at 2.354 g/cm³", "family": "covalent amorphous films", "design": {"base": "Si", "second": "N", "second_percent": 21, "third": "H", "third_percent": 35, "fourth": null, "fourth_percent": 0, "packing": 100}, "nominal_atomic_percent": {"H": 35.0, "N": 21.0, "Si": 44.0}, "method": "One cell of this glass, which learned potentials quenched from the melt and DFT then relaxed. One cell's values scatter about the glass's. Springs hindered gas molecules from forming while it was hot, and where there is Si they also hinder any O from bonding to C or H. The density is an input. So fast a quench leaves far more dangling bonds than a real film has, and the composition may really crystallise or unmix. VASP then calculated the cells in r²SCAN+rVV10 at one k-point, without spin. A cell counts as relaxed if no force is over 0.15 eV/Å. A learned potential proposes how the ions follow a strain or a field, and directions in which it slides are pinned. That can leave one cell's modulus a fifth too high. The moduli are Voigt's averages, an upper bound. Neighbours are counted within 0.4 Å of the sum of their covalent radii but not across four-membered rings, and their means are over the atoms other than hydrogen. The mean bond length averages each kind of bond's median, and leaves out bonds to hydrogen. The formation energy is from the elements' crystals and molecules, whose runs had their own cutoff and k-meshes, with no correction. The electrons' responses are plain r²SCAN's. The spectrum is of independent electrons on a finer mesh, with the empty bands raised by HSE06's shift. The index is at 633 nm, from ε∞ in a finite field, with that spectrum's dispersion. A defect's absorption can pull a cell's index below √ε∞.", "check_against_measurements": {"summary": "Against measurements on deposited films, at their measured densities, this method's mean error, and its root-mean-square error in a change, were: Young's modulus 15% high and 31% (9 cases, and 4 with no value); index 31% high and 76% (10 cases, and 7 with no value); dielectric constant κ 4% low and 23% (13 cases, and 1 with no value). Over amorphous materials of all sorts, they were 1% high and 2% for 50 bond lengths, and 1% high and 13% for 53 coordination numbers. The index did no better than predicting no change. No formation energy or thermal conductivity was compared.", "properties": {"Young's modulus": {"bar": "missed, with an error in a change of 31%, against a bar of 22% and 143% for predicting no change", "least_change_taken_as_resolved": "37%"}, "dielectric constant κ": {"bar": "missed, with an error in a change of 23%, against a bar of 15% and 40% for predicting no change", "least_change_taken_as_resolved": "27%"}, "mean bond length": {"bar": "missed, with an error in a change of 2.7% among films, against a bar of 2% and 22% for predicting no change", "least_change_taken_as_resolved": "4%"}, "mean coordination number": {"bar": "missed, with an error in a change of 13% (15% among films), against a bar of 10% and 69% for predicting no change", "least_change_taken_as_resolved": "17%"}}, "failed": {"refractive index": "an error in a change of 76%, against a bar of 3.5% and 18% for predicting no change"}}, "atoms_in_the_cell": {"H": 46, "N": 28, "Si": 58}, "density_g_per_cm3": 2.354, "youngs_modulus_gpa": 115.487, "mean_coordination": 3.651, "mean_bond_length_angstrom": 1.953, "formation_energy_ev_per_atom": -0.299, "pressure_gpa": 5.287, "static_dielectric_constant": 9.935, "refractive_index": 2.673, "bulk_modulus_gpa": 86.084, "shear_modulus_gpa": 45.239, "electronic_dielectric_constant": 6.429, "hse06_gap_between_levels_at_gamma_ev": 1.782, "failures": [], "structure_from_the_learned_potential": {"cubic_cell_side_angstrom": 11.34, "positions_angstrom": {"H": [[3.339, 4.709, 3.629], [10.563, 9.421, 9.159], [10.793, 1.161, 7.829], [5.117, 5.763, 3.672], [8.699, 6.959, 1.717], [10.06, 5.213, 6.157], [8.789, 10.858, 7.95], [1.071, 6.195, 5.369], [8.251, 9.728, 2.392], [7.664, 2.269, 11.145], [8.764, 1.418, 6.956], [0.513, 2.075, 10.931], [9.368, 5.145, 1.175], [6.847, 2.63, 8.952], [7.24, 2.202, 2.964], [3.556, 10.564, 10.1], [10.937, 7.475, 0.345], [11.243, 8.485, 6.735], [7.977, 0.356, 3.486], [1.048, 0.221, 2.413], [5.919, 4.472, 9.78], [0.041, 10.598, 7.729], [3.042, 7.55, 2.654], [10.188, 10.886, 1.782], [7.186, 6.088, 10.906], [6.835, 4.27, 0.832], [8.392, 3.92, 9.849], [5.213, 10.661, 8.523], [10.192, 0.833, 5.706], [4.358, 9.008, 1.607], [1.784, 7.763, 0.467], [9.66, 1.373, 0.278], [5.821, 6.845, 9.059], [7.31, 0.188, 0.991], [5.628, 9.933, 0.391], [9.718, 6.693, 7.767], [10.94, 2.549, 6.142], [0.747, 4.174, 7.309], [7.398, 3.221, 6.716], [5.706, 4.149, 2.974], [4.118, 7.846, 4.09], [3.95, 8.457, 10.815], [7.748, 5.773, 8.788], [2.07, 9.574, 1.153], [1.478, 0.116, 0.115], [7.038, 0.44, 8.184]], "N": [[7.122, 9.694, 4.659], [5.271, 0.061, 3.402], [4.747, 1.666, 7.752], [2.993, 9.994, 3.545], [1.624, 3.426, 4.941], [6.477, 1.078, 5.579], [1.907, 1.802, 7.269], [3.659, 5.9, 5.869], [3.016, 1.767, 9.931], [2.606, 10.517, 7.645], [6.178, 7.208, 5.525], [3.605, 0.684, 5.436], [3.365, 2.376, 2.835], [6.875, 9.057, 7.444], [3.391, 4.014, 8.004], [4.431, 3.235, 5.485], [1.158, 10.897, 5.352], [4.17, 4.302, 0.869], [1.773, 6.351, 7.907], [2.324, 8.366, 5.898], [3.569, 6.069, 9.96], [4.714, 9.662, 5.809], [4.276, 8.362, 8.227], [5.603, 0.876, 10.367], [5.926, 4.97, 7.166], [5.704, 2.076, 1.485], [1.459, 4.157, 9.901], [3.748, 0.199, 1.108]], "Si": [[4.348, 4.517, 6.653], [1.703, 9.399, 4.552], [6.214, 6.855, 0.409], [4.89, 1.651, 6.042], [3.239, 2.295, 8.304], [7.927, 8.738, 3.448], [9.754, 0.34, 10.557], [7.847, 2.114, 5.85], [3.29, 9.994, 1.828], [2.779, 3.39, 1.468], [0.384, 8.296, 2.934], [10.771, 9.243, 1.001], [3.219, 3.381, 4.249], [8.958, 5.503, 7.333], [4.719, 6.693, 4.731], [2.158, 6.677, 6.24], [1.244, 7.733, 8.947], [7.376, 6.769, 2.403], [7.83, 5.043, 3.97], [8.68, 9.717, 11.267], [4.516, 1.186, 2.295], [11.122, 4.545, 10.156], [5.706, 9.287, 8.696], [7.013, 5.766, 6.038], [1.148, 9.992, 8.498], [2.269, 6.916, 1.576], [3.399, 7.775, 9.619], [1.149, 4.968, 2.003], [10.073, 9.029, 6.004], [10.014, 5.502, 4.586], [0.369, 4.043, 3.908], [2.238, 0.342, 6.426], [9.524, 1.431, 8.509], [10.811, 11.016, 5.03], [6.778, 0.001, 4.239], [4.165, 10.702, 4.524], [10.523, 4.225, 1.012], [6.258, 5.486, 8.778], [6.087, 1.375, 8.793], [5.652, 3.773, 1.555], [9.425, 8.5, 9.518], [0.968, 2.997, 6.465], [9.904, 7.752, 4.176], [10.884, 6.88, 10.237], [4.04, 5.927, 0.295], [3.947, 0.488, 10.727], [0.516, 10.628, 10.701], [6.664, 1.318, 0.305], [6.233, 8.879, 5.874], [9.448, 3.724, 8.824], [10.372, 2.578, 2.668], [2.521, 5.142, 8.948], [8.336, 2.847, 3.686], [1.858, 2.686, 10.816], [8.536, 9.381, 7.641], [10.968, 0.356, 2.798], [3.474, 9.2, 6.943], [6.471, 9.027, 10.946]]}}, "structure_relaxed_by_dft": {"cubic_cell_side_angstrom": 11.34, "positions_angstrom": {"H": [[3.305, 4.718, 3.608], [10.523, 9.442, 9.104], [11.286, 1.717, 8.571], [5.118, 5.692, 3.693], [8.795, 6.997, 1.747], [10.048, 5.065, 6.19], [8.613, 10.757, 8.232], [1.029, 6.152, 5.402], [8.263, 9.7, 2.432], [7.672, 2.168, 11.139], [8.777, 0.704, 5.901], [0.507, 2.092, 10.963], [9.412, 5.198, 1.238], [6.807, 2.692, 8.961], [7.332, 2.246, 2.757], [3.525, 10.545, 10.062], [10.977, 7.343, 0.456], [11.212, 8.714, 6.821], [7.883, 0.362, 3.382], [0.989, 0.189, 2.396], [5.949, 4.459, 9.758], [0.04, 10.757, 7.835], [2.988, 7.538, 2.698], [10.013, 11.022, 1.88], [7.323, 6.077, 10.857], [6.853, 4.229, 0.846], [8.349, 3.999, 9.934], [5.218, 10.657, 8.504], [10.63, 1.015, 5.916], [4.338, 8.98, 1.567], [1.762, 7.684, 0.502], [9.703, 1.378, 0.4], [5.813, 6.827, 9.044], [7.226, 0.104, 0.992], [5.602, 9.868, 0.415], [9.726, 6.671, 7.725], [10.87, 2.725, 6.23], [0.837, 4.233, 7.345], [7.78, 2.911, 6.776], [5.711, 4.101, 2.982], [4.103, 7.814, 4.045], [3.98, 8.446, 10.832], [7.748, 5.811, 8.758], [2.026, 9.553, 1.129], [1.454, 0.17, 0.146], [7.05, 0.514, 8.111]], "N": [[7.058, 9.684, 4.642], [5.206, 11.334, 3.337], [4.741, 1.668, 7.711], [2.96, 9.934, 3.511], [1.583, 3.424, 4.929], [6.386, 1.099, 5.456], [1.922, 1.82, 7.2], [3.643, 5.902, 5.877], [2.996, 1.768, 9.897], [2.576, 10.513, 7.637], [6.16, 7.183, 5.503], [3.583, 0.648, 5.402], [3.336, 2.37, 2.809], [6.827, 8.982, 7.441], [3.397, 4.018, 8.003], [4.384, 3.237, 5.459], [1.175, 10.833, 5.325], [4.198, 4.267, 0.849], [1.781, 6.392, 7.94], [2.283, 8.339, 5.891], [3.597, 6.058, 9.953], [4.666, 9.623, 5.8], [4.238, 8.365, 8.241], [5.577, 0.875, 10.324], [5.939, 4.931, 7.13], [5.665, 2.03, 1.463], [1.455, 4.162, 9.894], [3.713, 0.167, 1.066]], "Si": [[4.335, 4.508, 6.637], [1.656, 9.339, 4.513], [6.317, 6.82, 0.347], [4.849, 1.649, 5.989], [3.232, 2.294, 8.268], [7.914, 8.712, 3.481], [9.774, 0.516, 10.522], [7.917, 1.886, 5.721], [3.26, 9.96, 1.796], [2.774, 3.401, 1.448], [0.257, 8.247, 2.954], [10.661, 9.483, 1.166], [3.174, 3.383, 4.223], [8.93, 5.47, 7.375], [4.699, 6.666, 4.712], [2.128, 6.662, 6.252], [1.25, 7.763, 8.991], [7.439, 6.775, 2.369], [7.841, 5.047, 3.937], [8.695, 9.846, 11.196], [4.461, 1.154, 2.263], [11.111, 4.599, 10.128], [5.677, 9.278, 8.689], [7.029, 5.753, 6.01], [1.133, 10.039, 8.542], [2.441, 6.862, 1.52], [3.404, 7.769, 9.648], [1.18, 5.036, 2.022], [10.003, 9.201, 6.103], [9.991, 5.553, 4.679], [0.349, 4.109, 3.909], [2.22, 0.329, 6.396], [9.804, 1.483, 8.395], [10.833, 11.142, 5.121], [6.708, 11.314, 4.166], [4.125, 10.655, 4.494], [10.567, 4.296, 0.992], [6.253, 5.471, 8.74], [6.088, 1.419, 8.76], [5.66, 3.725, 1.559], [9.467, 8.464, 9.566], [0.955, 3.047, 6.487], [9.854, 7.822, 4.351], [10.939, 6.9, 10.349], [4.143, 5.89, 0.267], [3.918, 0.474, 10.684], [0.456, 10.687, 10.77], [6.627, 1.256, 0.293], [6.194, 8.856, 5.866], [9.403, 3.691, 8.923], [10.388, 2.649, 2.634], [2.528, 5.146, 8.953], [8.335, 2.862, 3.627], [1.845, 2.692, 10.799], [8.458, 9.357, 7.755], [10.942, 0.422, 2.862], [3.431, 9.18, 6.943], [6.504, 9.039, 10.939]]}}, "run_times": ["melt and quenches on learned NEPs in LAMMPS, and an anneal on PET-MAD-S 1.6, 6 runs (129 to 132 atoms): 6,077 to 7,812 s each on 4 vCPUs (AMD EPYC).", "r²SCAN+rVV10 relaxation in VASP, 6 runs (129 to 132 atoms): 431 to 1,365 s each on 16 vCPUs (AMD EPYC, Intel Xeon).", "r²SCAN response to a field in VASP, 4 runs (132 atoms): 709 to 1,767 s each on 16 vCPUs (AMD EPYC, Intel Xeon).", "r²SCAN+rVV10 force constants in VASP, 4 runs (132 atoms): 614 to 1,068 s each on 16 vCPUs (AMD EPYC).", "r²SCAN+rVV10 elastic constants in VASP, 6 runs (129 to 132 atoms): 714 to 1,397 s each on 16 vCPUs (AMD EPYC, Intel Xeon).", "HSE06 levels in VASP, 4 runs (132 atoms): 115 to 150 s each on 16 vCPUs (AMD EPYC).", "r²SCAN optical spectrum in VASP, 4 runs (132 atoms): 417 to 486 s each on 16 vCPUs (AMD EPYC)."]}